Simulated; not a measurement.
{"formula": "Ba2AlUS6", "space_group": "Fm-3m", "property": "magnetic ground state among collinear orders", "method": {"name": "r²SCAN", "program": "dft", "known_error": "On compounds of Ce, Yb and the actinides in our tests, it told rightly whether a magnet has a net moment or is an antiferromagnet in 29 of 41, and gave moments to 30 of 43 that have no magnetic order. Its competing phases and elements may have used any of our builds. Put on one zero, their energies agreed within 0.13 meV per atom in nine of ten, but about one magnetic run in fifty ended in another state."}, "notes": ["The moments are spins alone, and a site's is that within a sphere whose radius is about 0.4 of its atom's shortest bond.", "The values with spin–orbit coupling rest on a further run, with no atom moved and the spins started along c. All the others leave it out. A small change in an actinide's spin doesn't show that the coupling matters little.", "A partly filled 5f shell has several states in r²SCAN, and a calculation can end in one that is up to 0.1 eV per atom above the lowest, with another gap and another ranking of the magnetic orders.", "The moments on uranium are the spins alone, without the orbital moment, which opposes the spin and is usually as large or larger. The real moments on uranium, and their order, may be quite different, or they may vanish.", "r²SCAN puts the filled 5f levels of uranium too high and the empty ones too low, so the real gap may be much wider than r²SCAN's."], "caution": "Some of these results are doubtful; see the notes after them.", "structure": {"cell": {"a": 9.933}, "sites": [["Ba", "8c", 0.25, 0.25, 0.25], ["Al", "4a", 0, 0, 0], ["U", "4b", 0.5, 0.5, 0.5], ["S", "24e", 0.2409, 0, 0]], "relaxed_in": "r²SCAN", "starting_structure": "a calculated one from the Alexandria database"}, "values": {"magnetic_order": "antiferromagnetic", "kind_of_order_is_decided_in_this_method": true, "net_moment_μB_per_formula_unit": 0.0, "site_moments_μB": {"U": [1.13, -1.13]}, "with_spin_orbit": {"sizes_of_spin_moments_μB": {"U": 1.04}}, "without_it_on_the_same_k_points": {"sizes_of_spin_moments_μB": {"U": 1.13}}, "list_of_orders": [{"order": "the ground state's order (spins opposed in 2/3 of the U–U pairs at 7.02 Å)", "energy_meV_per_magnetic_atom": -7.4}, {"order": "spins opposed in half of the U–U pairs at 7.02 Å", "energy_meV_per_magnetic_atom": -5.7}, {"order": "parallel spins", "energy_meV_per_magnetic_atom": 0}, {"order": "no moments", "energy_meV_per_magnetic_atom": 646}]}, "ground_state": {"method": "r²SCAN", "program": "dft", "energy_above_hull_meV_per_atom": 31}, "notes_on_the_results": {"notes": ["By their coarse meshes of k-points, the list's energies can be several meV off.", "Spins are opposed in 2/3 of the U–U pairs at 7.02 Å and in none at 9.93 Å. The spins form alternating (100) layers, 5.0 Å apart. With its spins parallel, the net moment is 1.00 μB per formula unit, which counts the spin outside the spheres too.", "This is the lowest state found from four collinear starts. The list's distances and energies, per U, are from rougher runs with fewer k-points, on the structure relaxed from parallel spins. With the full k-points, and relaxed only where that promised a gain, this state lies 7.4 meV per U below parallel spins. Relaxing this order promised next to no gain, so its structure is the one to which the parallel start relaxed. In the list, the state at +646 is a metal."]}}